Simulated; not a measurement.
{"formula": "BaAl2Te4", "space_group": "P4/nbm", "property": "Seebeck coefficient against doping and temperature", "of": {"carriers": "electrons"}, "method": {"name": "Boltzmann equation at a constant relaxation time, on r²SCAN's bands with spin–orbit coupling and without rVV10", "program": "The DFT code and BoltzTraP2 26.3.1", "known_error": "In our only tests with gaps over 1 eV in r²SCAN, on three oxides and TiCoSb, whose gaps reach 2.2 eV, it fell short of all 14 measured coefficients, typically by a third. Our checks add no k-points between the lines that a note describes, so a value can occasionally be off by several times what they show, above all where many bands cross near an edge, as in a supercell."}, "notes": ["Each mass is that of one parabolic band with as many electrons and the same conductivity or Seebeck coefficient.", "The values without an axis are for grains of all orientations side by side.", "While one sign of carrier conducts, the coefficient depends on how the relaxation time changes with energy, and not on its length. The second set of values has scattering in proportion to the density of states, which in doped crystals missed measurements by more, nearly always falling short, and sometimes had the wrong sign.", "Doping only moves the Fermi level in the static crystal's bands, which is crude at 10²¹ per cm³. Phonon drag and polarons are left out, and whether the crystal can be so doped or so heated isn't calculated.", "The remaining notes are on the crystal's structure and ground state.", "The gap in r²SCAN+rVV10 is typically 20 to 30% too narrow, by our tests.", "With spin–orbit coupling a gap in r²SCAN+rVV10 is usually too narrow, so it needn't be nearer the real one than the gap without."], "caution": "Some of these results are doubtful; see the notes after them.", "values": {"net_doping_per_cm3": [1e+18, 1e+19, 1e+20, 1e+21], "seebeck_coefficient_microvolt_per_K": {"300 K": [-348, -164, -53, null], "600 K": [-444, -252, -108, null], "900 K": [-512, -318, -154, null]}, "seebeck_coefficient_with_scattering_by_density_of_states_microvolt_per_K": {"300 K": [-302, -124, -10, null], "600 K": [-386, -194, -40, null], "900 K": [-436, -242, -72, null]}, "seebeck_coefficient_by_axis_microvolt_per_K": {"a": {"300 K": [-348, -164, -52, null], "600 K": [-443, -251, -104, null], "900 K": [-508, -314, -149, null]}, "c": {"300 K": [-348, -164, -55, null], "600 K": [-446, -254, -113, null], "900 K": [-517, -323, -162, null]}}, "conductivity_over_relaxation_time_1e18_per_ohm_m_s": {"300 K": [0.085, 0.84, 7.4, null], "600 K": [0.08, 0.79, 7.1, null], "900 K": [0.075, 0.74, 6.7, null]}, "conductivity_over_relaxation_time_by_axis_1e18_per_ohm_m_s": {"a": {"300 K": [0.081, 0.8, 7.0, null], "600 K": [0.076, 0.75, 6.7, null], "900 K": [0.07, 0.69, 6.2, null]}, "c": {"300 K": [0.093, 0.92, 8.1, null], "600 K": [0.088, 0.87, 8.0, null], "900 K": [0.084, 0.83, 7.8, null]}}, "undoped_seebeck_coefficient_microvolt_per_K": {"900 K": -515}, "undoped_seebeck_coefficient_with_scattering_by_density_of_states_microvolt_per_K": {"900 K": -941}, "undoped_seebeck_coefficient_by_axis_microvolt_per_K": {"a": {"900 K": -549}, "c": {"900 K": -460}}, "undoped_conductivity_over_relaxation_time_1e18_per_ohm_m_s": {"900 K": 0.00011}, "undoped_conductivity_over_relaxation_time_by_axis_1e18_per_ohm_m_s": {"a": {"900 K": 0.00011}, "c": {"900 K": 0.00013}}, "undoped_carriers_of_each_sign_per_cm3": {"900 K": 1200000000000000.0}, "fermi_level_above_the_conduction_band_bottom_eV": {"300 K": [-0.04, 0.04, 0.22, null], "600 K": [-0.14, 0.0, 0.2, null], "900 K": [-0.26, -0.07, 0.17, null]}, "conductivity_mass_in_electron_masses": {"300 K": [0.33, 0.34, 0.38, null], "600 K": [0.35, 0.36, 0.4, null], "900 K": [0.38, 0.38, 0.42, null]}, "seebeck_mass_in_electron_masses": {"300 K": [0.32, 0.32, 0.39, null], "600 K": [0.34, 0.35, 0.42, null], "900 K": [0.38, 0.39, 0.46, null]}, "highest_power_factor_over_relaxation_time_1e10_W_per_m_K2_s": {"300 K": 2.9, "600 K": 9.7, "900 K": 18}, "doping_at_that_power_factor_per_cm3": {"300 K": 3e+20, "600 K": 3e+20, "900 K": 3e+20}, "seebeck_coefficient_at_that_power_factor_microvolt_per_K": {"300 K": -40, "600 K": -76, "900 K": -107}, "with_a_coefficient_of_at_least_100_microvolt_per_K": {"highest_power_factor_over_relaxation_time_1e10_W_per_m_K2_s": {"300 K": 2.3, "600 K": 8.6}, "doping_at_that_power_factor_per_cm3": {"300 K": 2e+19, "600 K": 1e+20}, "seebeck_coefficient_at_that_power_factor_microvolt_per_K": {"300 K": -135, "600 K": -101}}, "gap_of_these_bands_eV": 1.73}, "structure": {"origin_choice": 2, "cell": {"a": 8.551, "c": 6.709}, "sites": [["Ba", "2a", 0.25, 0.25, 0], ["Al", "2c", 0.75, 0.25, 0], ["Al", "2d", 0.75, 0.25, 0.5], ["Te", "8m", 0.0821, 0.9179, 0.2513]], "relaxed_in": "r²SCAN+rVV10", "starting_structure": "a measured one from the Crystallography Open Database"}, "ground_state": {"method": "r²SCAN+rVV10", "program": "dft", "energy_above_hull_meV_per_atom": 0, "magnetic_order": "none"}, "notes_on_the_results": {"notes": ["The bands have a gap of 1.73 eV, against a gap of 1.97 eV without spin–orbit coupling.", "Within 0.3 eV of their bottom, the conduction bands have minima at Γ (one valley) and at Z (one valley, 0.24 eV higher). Valleys with a barrier of under 15 meV between them count as one. Where two bands cross, the interpolation can make the crossing look like a valley.", "The sums count the calculated bands' states within 1.2 eV of the band edges, with BoltzTraP2's limit on the Fermi function's argument (fd._FD_XMAX) set to 60. For the second set, our script finds the mean squared velocity at each energy in bins of 0.005 meV, on up to eight randomly shifted k-meshes.", "BoltzTraP2 interpolated the bands from 225 k-points that symmetry leaves distinct, and misses further points near the edges by about 1 meV. The crystal's lattice planes lie up to 8.6 Å apart, so each k-point near a band edge was put on a line of 12 across the zone, at right angles to those planes. As a check, the sums were repeated with lines of half as many, with other random shifts. That changes the given tables of Seebeck coefficients and conductivities by 1% or less, with a coefficient's size taken as at least 86 μV/K and at most 500.", "The undoped values hang on the gap, and the coefficient above all on the assumption that electrons and holes have the same relaxation time. At 900 K they hold only for a perfect crystal, since a real one's defects can outnumber so few carriers. At 300 and 600 K so few carriers cross the gap that they aren't given.", "A null Seebeck coefficient at one doping is where the Fermi level would lie over 0.5 eV beyond the gap, which wasn't calculated.", "The highest power factor is sought among the dopings of 10¹⁷ to 10²¹ per cm³ that give the coefficient the carriers' own sign, and leave the Fermi level within 0.5 eV of the gap. At 300 and 600 K its coefficient is under 100 μV/K in size, so the carriers' own conduction of heat would leave a poor thermoelectric."]}, "run_times": {"this_property": ["r²SCAN single point, 2 runs (14 atoms): 11 s (24 k-points) and 13 s (72 k-points) on 4 vCPUs (AMD EPYC).", "r²SCAN single point with band energies (14 atoms, 24 k-points, bands at 34 k-points): 9 s on 16 vCPUs (AMD EPYC).", "r²SCAN single point with band energies (14 atoms, 24 k-points, bands at 11 k-points): 12 s on 4 vCPUs (AMD EPYC).", "r²SCAN+SOC single point with band energies, 4 runs (14 atoms, 24 k-points): from 32 s (bands at 32 k-points) to 8.0 min (bands at 158 k-points) on 16 vCPUs, summing to 11 min.", "BoltzTraP2, band interpolation and Boltzmann transport, 2 runs (14 atoms, 11 bands): 7 s (225 irreducible k-points) and 9 s (156 irreducible k-points) on 4 vCPUs (AMD EPYC).", "BoltzTraP2, band interpolation and search for valleys (14 atoms, 11 bands, 73 irreducible k-points): 2 s on 4 vCPUs (AMD EPYC).", "Together these used 3.0 vCPU-hours."]}}